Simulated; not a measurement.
{"material": "amorphous Ge₈Te₆₀S₃₂", "nominal_atomic_percent": {"Ge": 8.0, "S": 32.0, "Te": 60.0}, "how_its_cells_were_made": "A learned potential (a NEP) cooled 6 melts of about 100 atoms (starting temperature 1200 K) at 0.7 K/ps, under 0.3 GPa, and another, PET-MAD, annealed them. VASP, in r²SCAN+rVV10 without spin, then relaxed each glass's atoms and volume at 0 K. The melts were cooled under a load, which was chosen to bring six trial glasses near their measured densities. So fast a quench leaves more disorder than a real glass has, and the composition may really crystallise or unmix.", "cell": "Number 2 of 6. One cell's values scatter about the glass's.", "atoms_in_the_cell": {"Ge": 8, "S": 32, "Te": 60}, "structure": {"method": "A learned potential's quench, last relaxed in r²SCAN+rVV10 by our DFT code.", "cubic_cell_side_angstrom": 14.745, "positions_angstrom": {"Ge": [[1.72, 3.77, 5.69], [6.8, 7.28, 6.93], [12.5, 2.3, 13.24], [11.73, 6.54, 6.1], [1.69, 6.43, 3.3], [3.48, 5.1, 10.98], [4.29, 6.06, 5.87], [2.13, 2.3, 8.82]], "S": [[11.74, 11.88, 5.51], [3.88, 5.87, 3.71], [1.67, 4.13, 10.08], [11.64, 8.57, 7.1], [1.83, 9.98, 6.83], [0.44, 4.7, 4.11], [13.58, 5.57, 6.93], [12.2, 6.66, 3.93], [14.68, 2.68, 13.53], [4.34, 14.17, 12.73], [5.35, 4.36, 10.06], [1.01, 8.43, 3.52], [1.82, 0.48, 10.03], [4.18, 2.04, 7.86], [11.6, 3.97, 12.03], [2.7, 11.47, 1.82], [9.17, 5.18, 2.3], [7.56, 7.59, 8.96], [11.35, 2.07, 0.43], [9.96, 5.35, 6.68], [10.27, 12.19, 10.88], [1.81, 5.96, 1.1], [0.58, 2.49, 7.16], [3.34, 4.8, 13.18], [14.63, 11.41, 11.72], [3.18, 2.44, 4.6], [3.19, 7.32, 10.81], [2.57, 5.34, 7.03], [6.29, 5.15, 6.33], [8.86, 0.25, 1.71], [8.31, 8.2, 5.54], [4.73, 8.09, 6.65]], "Te": [[9.28, 3.16, 3.8], [7.49, 0.86, 7.21], [12.27, 0.11, 11.8], [9.98, 8.14, 11.6], [7.04, 8.68, 3.56], [1.33, 10.76, 9.05], [13.03, 9.8, 5.44], [3.69, 8.35, 12.99], [10.74, 12.14, 3.29], [8.92, 11.45, 14.69], [5.72, 6.1, 0.47], [4.39, 0.28, 10.46], [10.62, 5.65, 13.68], [1.14, 11.51, 13.88], [4.88, 10.33, 9.13], [6.43, 11.77, 1.93], [7.4, 14.54, 11.1], [13.34, 1.41, 3.95], [11.48, 11.57, 13.27], [9.01, 14.0, 8.96], [1.4, 0.75, 1.83], [13.3, 10.74, 0.67], [8.19, 11.5, 5.79], [7.15, 8.38, 14.46], [9.76, 8.1, 0.63], [6.47, 1.02, 1.47], [7.52, 3.7, 13.33], [8.89, 14.21, 14.2], [10.0, 6.48, 9.03], [0.59, 0.36, 14.03], [5.48, 11.61, 5.38], [1.73, 8.32, 0.43], [12.82, 5.17, 9.17], [3.8, 11.8, 12.69], [12.96, 13.16, 1.96], [11.23, 1.05, 5.78], [0.3, 13.61, 6.87], [6.97, 5.87, 2.95], [8.45, 14.17, 5.07], [4.3, 13.55, 1.79], [3.5, 0.5, 6.1], [5.04, 12.81, 7.84], [4.36, 9.76, 1.3], [6.93, 5.58, 11.41], [9.11, 10.33, 9.93], [12.84, 9.56, 11.58], [3.68, 2.39, 13.34], [11.26, 8.83, 3.3], [14.35, 7.45, 10.2], [0.0, 5.96, 12.55], [6.49, 10.86, 11.26], [1.43, 11.81, 5.17], [3.67, 2.55, 1.31], [11.36, 2.62, 8.18], [12.53, 3.34, 2.11], [8.99, 2.11, 11.63], [6.63, 2.53, 3.88], [13.57, 11.78, 8.35], [13.35, 1.25, 9.57], [13.05, 6.88, 14.42]]}}, "density": {"method": "The volume that VASP's r²SCAN+rVV10 gave after the learned potential's quench.", "known_error": "It was about 4% under the measured density in 32 chalcogenide glasses and films.", "g_per_cm3": 4.8}, "thermal_conductivity": {"method": "Calculated by the harmonic theory of Allen and Feldman, in r²SCAN+rVV10 without spin, by our plane-wave PAW DFT code. That relaxed the cell's atoms again at its volume, to 0.003 eV/Å, and found its force constants by perturbation theory, at 300 eV and Γ. They were interpolated to 4×4×4 wavevectors, with the long-ranged forces of the Born charges. A mode's diffusivity sums its couplings to the others by the heat flux, and we gave that sum's delta function a Gaussian's standard deviation of 0.34 meV, which is four spacings of the lower half of the modes. The modes have Bose–Einstein statistics, and the structure is frozen at every temperature. Anharmonicity, the long free paths of sound waves, any electrons' heat and a film's interfaces are left out.", "known_error": "It usually reads low, and it failed its check on changes. For about 35 chalcogenide glasses and films at room temperature, it gave a median of about 0.75 of the measured value, and 0.6 to 1.15 for eight in ten. Most bulk selenides read about 0.7, as did Ge₂Sb₂Te₅, the best-measured film, while one laboratory's films and two Te-rich glasses mostly read high. It followed the changes among bulk Ge–Ga–Se glasses, but among like tellurides it did worse than assuming none. Other temperatures are unchecked, and many such glasses soften or crystallise below 600 K.", "at_300_k_w_per_m_k": 0.144, "along_x_y_and_z_at_300_k_w_per_m_k": [0.143, 0.135, 0.153], "by_temperature_w_per_m_k": {"100 K": 0.133, "150 K": 0.139, "200 K": 0.142, "250 K": 0.143, "300 K": 0.144, "400 K": 0.144, "500 K": 0.145, "600 K": 0.145}}, "dielectric_response": {"method": "Perturbation theory in r²SCAN+rVV10 by our DFT code, on one shifted k-point, with the ions' part from the harmonic modes at Γ. One soft mode can dominate that part in a cell.", "known_error": "These weren't checked against measurements, and defect levels in a quenched cell's gap can inflate them. In 99 chalcogenide cells the electronic constant was a median 6% above that of a method in VASP, and the static one 9%. In this cell, the program warned that the k-points may be too few for this response.", "electronic_dielectric_constant": 13.4, "static_dielectric_constant": 41.2, "mean_born_charges_e": {"Ge": 2.93, "S": -1.82, "Te": 0.58}}, "run_times": ["r²SCAN+rVV10 relaxation, perturbation theory with a field and Allen–Feldman sums in our DFT code (100 atoms): 1,178 s on 16 vCPUs (AMD EPYC)."]}